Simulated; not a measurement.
{"formula": "PtAu3", "space_group": "P-6m2", "property": "relaxed structure and formation energy", "method": {"name": "r²SCAN", "program": "dft", "known_error": "On alloys and other crystals with few anions or none in our tests, it missed measured formation enthalpies by 0.05 eV per atom and volumes by 1.5% on average. Its competing phases and elements may have used any of our builds. Put on one zero, their energies agreed within 0.13 meV per atom in nine of ten, but about one magnetic run in fifty ended in another state."}, "notes": ["A learned potential took the relaxation's first steps, and DFT finished it. No distortion of lower symmetry was looked for, except any that an order of spins or orbitals brings, so the crystal may be unstable against one.", "The values with spin–orbit coupling rest on a further run, with no atom moved. All the others leave it out.", "The hull is built from a list of measured and predicted phases of these elements, in the same method. Most of those were relaxed by a learned potential and then loosely by DFT, which in a few left the potential's cell as it was.", "In our tests the cohesive energies of 22 transition metals missed by 0.4 eV per atom on average, and a compound carries its elements' errors in proportion.", "The states at the Fermi level are averaged over about 0.1 eV.", "A label such as Au1 counts that element's sites, in the structure's order.", "The formation energy is relative to fcc Pt and fcc Au."], "caution": "Some of these results are doubtful; see the notes after them.", "structure": {"cell": {"a": 2.842, "c": 9.686}, "sites": [["Pt", "1a", 0, 0, 0], ["Au", "1b", 0, 0, 0.5], ["Au", "2h", "1/3", "2/3", 0.2458]], "relaxed_in": "r²SCAN", "before_relaxation": {"source": "a calculated one from the Alexandria database", "space_group": "P-6m2", "cell": {"a": 2.859, "c": 9.855}, "sites": [["Pt", "1a", 0, 0, 0], ["Au", "1b", 0, 0, 0.5], ["Au", "2h", "1/3", "2/3", 0.2449]]}}, "values": {"formation_energy_eV_per_atom": 0.026, "energy_above_hull_meV_per_atom": 26, "cohesive_energy_eV_per_atom": 3.96, "band_gap_eV": 0.0, "states_at_fermi_level_per_eV_per_atom": 0.37, "unenhanced_sommerfeld_coefficient_mJ_per_K2_per_mol_of_atoms": 0.88, "density_g_per_cm3": 19.27, "volume_Å3_per_atom": 16.93, "magnetic_order": "none", "formation_energy_with_spin_orbit_eV_per_atom": 0.023, "band_gap_with_spin_orbit_eV": 0.0, "states_at_fermi_level_with_spin_orbit_per_eV_per_atom": 0.4, "dimensions_of_bonding": 3, "is_polar": false, "nearest_neighbours_Å": {"Au–Au": 2.84, "Pt–Pt": 2.84}, "neighbours": {"Pt": "6 Pt at 2.84 Å and 6 Au at 2.89 Å [anticuboctahedron]", "Au1": "12 Au (6 at 2.84 and 6 at 2.96 Å) [anticuboctahedron]", "Au2": "9 Au (6 at 2.84 and 3 at 2.96 Å) and 3 Pt at 2.89 Å [anticuboctahedron]"}, "lowest_mixture_of_other_formulas": [{"formula": "Au", "share_of_atoms": 0.75}, {"formula": "Pt", "share_of_atoms": 0.25}], "energy_above_that_mixture_meV_per_atom": 26}, "notes_on_the_results": {"notes": ["Another structure of this formula, one built by analogy with a form of PdAu₃, in space group Pm-3m, lies 5 meV per atom above the crystal, which counts as a tie, and has nearly the same volume.", "No lower state came from starting with parallel or opposed spins. The first, coarse run had moments, which died in the relaxation."]}, "run_times": {"relaxation_and_ground_state": ["The learned potential PET-MAD, first guess at the structure, which DFT may not use (4 atoms): 10 s on 4 vCPUs (Intel Xeon).", "r²SCAN single point, 8 runs: from 9 s (4 atoms, 576 k-points, light settings) to 31 s (8 atoms, 288 k-points, spin-polarised, light settings) on 4 vCPUs (Intel Xeon), summing to 2.3 min.", "r²SCAN relaxation, 2 runs (4 atoms, 676 k-points, spin-polarised, 5 steps): 25 to 27 s each on 4 vCPUs (Intel Xeon).", "r²SCAN relaxation (4 atoms, 3,703 k-points, 7 steps): 8 s on 16 vCPUs (AMD EPYC).", "r²SCAN single point with band energies (4 atoms, 784 k-points, bands at 248 k-points): 21 s on 4 vCPUs (Intel Xeon).", "r²SCAN single point with density of states (4 atoms, 2,400 k-points): 22 s on 4 vCPUs (Intel Xeon).", "r²SCAN+SOC single point with density of states (4 atoms, 2,400 k-points): 65 s on 16 vCPUs (Intel Xeon).", "Together these used 36 vCPU-minutes."]}}